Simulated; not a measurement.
{"material": "amorphous SiO₂/largely crystalline HfO₂ with an oxide layer of 50% Ca and 50% Mg", "family": "dipole layers between amorphous silica and largely crystalline hafnia", "design": {"dopant": "Mg", "codopant": "Ca", "share": 50}, "added_cations_1e14_per_cm2": {"Ca": 3.63, "Mg": 3.63}, "method": "Learned potentials made this structure. NEP89 quenched the two films, and PET-MAD relaxed them, and then, with every mass set to 25 u, melted the middle of the stack at 5000 K, held it at 3200 K for 4.5 ps, cooled it to 1400 K in 9 ps and then to 100 K, and relaxed it. r²SCAN at 500 eV (PAW, Γ point, dipole correction) then relaxed it for up to 12 steps, towards 0.12 eV/Å. Atoms tagged 0 stayed where the potentials put them, and those tagged 2 moved as one body. The undoped stacks' and crystalline oxides' values were calculated beforehand in the DFT code, with the same PAW files. A threshold shift is the vacuum step of a blank, which is the same stack with a layer of HfO₂, less this stack's.", "check_against_measurements": "This method missed its check: for six elements, differences between mean shifts were 0.32 V off, where 0.25 was allowed and predicting no change gives 0.44. That supports a large change's direction, and not its size. The other quantities are unchecked. No measured shift was compared for Ca.", "limits": "There is no silicon channel, gate metal or fixed charge, and the layer was put at the interface by hand. The potentials have no explicit long-range electrostatics. PET-MAD's energies favour large dipoles more than r²SCAN's do, so it probably exaggerates differences between layers. The slab's free faces can set its gap. The melt's height is fixed by an assumed volume for each oxide, which the added thickness mostly repeats.", "note": "This is one small glass. Its step scatters from glass to glass by 0.6 to 1.2 V, depending on the layer, so only the mean of many is a prediction. A state's shares are as the DFT code divides it among the atoms, and another division would give other shares.", "zero_of_the_shifts": "The blank only adds HfO₂ to HfO₂, which should shift nothing, yet its vacuum step lies 0.26 ± 0.05 V from that of the stack with no layer, for an unknown cause. So the zero of these shifts is unsure by about that much, and those from the blank were mostly more negative than the measured ones.", "threshold_shift_of_all_cells_V": {"mean": -0.598, "standard_error": 0.076, "cells": 128, "mean_from_the_stack_with_no_layer": -0.333}, "r2SCAN": {"vacuum_step_hafnia_less_silica_eV": -0.513, "slab_gap_eV": 4.451, "highest_filled_state_shares": {"O": 0.95, "Si": 0.0, "Hf": 0.04, "Ca": 0.0, "Mg": 0.0}, "lowest_empty_state_shares": {"O": 0.61, "Si": 0.1, "Hf": 0.17, "Ca": 0.07, "Mg": 0.06}, "threshold_shift_V": -0.503, "largest_force_left_eV_per_angstrom": 0.169, "dopants": {"Ca": {"effective_coordination_number": 4.92, "oxygen_bond_angstrom": 2.372, "share_of_its_oxygens_on_Si": 0.52, "share_of_its_oxygens_on_Hf": 0.52}, "Mg": {"effective_coordination_number": 3.89, "oxygen_bond_angstrom": 1.986, "share_of_its_oxygens_on_Si": 0.62, "share_of_its_oxygens_on_Hf": 0.44}}, "Si_O_Si_bridges": 43, "oxygens_on_one_Si": 10, "O_O_bonds": 0}, "structure_from_the_learned_potentials": {"cell_angstrom": [10.5, 10.5, 29.0], "elements": "O Si O O O Si Si Si Si O O Si O O O O Si O O O O O O Si O Si O O O O O Si O O O O Si O O Si O O Si O Si Si O O O Si Si Si Si O Si Si O Si O O O Si Si O O O O O O O O O O Hf O O O Hf Hf Hf O O O Hf O O O O Hf Hf Hf Hf O Hf Hf O O O O O Hf Hf O O O Hf Hf Hf O O O O O O O Hf O O O O O O O Hf O O Hf Hf Hf O O Hf O O O O Hf O O O O O O Hf O Ca O O O Mg Mg Ca O O Mg Ca O Mg Ca O", "tags": "1001110111111100000110001101011101111010101110000101000111010000011100012222111221212111111121221122212122212222111211122112121221112211221122121111111111111111", "positions_angstrom": [[3.464, 1.136, 12.237], [4.524, 10.298, 6.151], [1.972, 4.996, 6.697], [3.212, 0.158, 9.904], [0.354, 5.256, 12.9], [5.978, 4.026, 14.174], [3.104, 3.962, 7.267], [0.861, 9.803, 11.548], [5.705, 8.639, 11.453], [1.02, 8.684, 10.406], [8.54, 6.379, 13.646], [3.455, 10.209, 13.023], [2.707, 2.805, 10.375], [7.292, 2.67, 10.538], [4.598, 0.019, 7.789], [3.506, 0.895, 5.488], [0.924, 6.164, 7.162], [7.426, 4.479, 6.544], [9.435, 8.549, 8.861], [2.077, 3.301, 13.428], [7.264, 8.967, 11.77], [1.912, 10.171, 7.092], [0.801, 6.593, 8.731], [9.848, 1.529, 6.495], [1.988, 9.457, 12.706], [8.374, 5.726, 15.123], [3.828, 8.836, 5.927], [7.897, 0.898, 12.449], [4.62, 3.964, 6.6], [4.741, 3.514, 15.038], [4.809, 4.45, 10.875], [10.46, 7.587, 9.735], [3.237, 8.404, 8.445], [7.017, 4.776, 15.159], [5.49, 5.302, 13.234], [2.24, 5.72, 14.517], [2.626, 1.309, 10.855], [7.57, 10.186, 7.744], [8.987, 3.356, 12.389], [2.565, 8.672, 6.971], [9.857, 9.581, 12.204], [9.697, 3.078, 6.902], [7.701, 2.47, 12.122], [5.427, 7.064, 11.359], [5.706, 5.526, 11.658], [2.15, 1.126, 6.37], [9.974, 0.565, 7.808], [9.91, 5.659, 6.778], [6.497, 2.114, 7.131], [3.279, 4.32, 10.365], [7.138, 0.727, 6.56], [8.394, 10.122, 11.628], [8.919, 4.444, 7.25], [8.658, 4.427, 8.868], [4.135, 9.626, 9.074], [7.328, 4.093, 9.766], [5.384, 9.204, 9.975], [1.89, 4.867, 13.101], [6.092, 4.233, 8.746], [1.074, 0.842, 11.104], [2.488, 2.455, 7.266], [8.942, 10.105, 8.626], [6.124, 3.7, 7.203], [1.508, 7.546, 6.488], [8.492, 1.073, 5.716], [7.218, 5.198, 11.013], [8.667, 0.136, 10.124], [9.762, 6.849, 10.955], [3.309, 4.565, 8.732], [6.03, 0.002, 5.615], [0.724, 1.404, 5.638], [2.534, 5.183, 11.549], [3.62, 2.699, 21.694], [5.37, 3.816, 21.976], [0.123, 5.226, 21.494], [5.363, 5.187, 23.445], [10.434, 9.482, 17.724], [7.133, 0.165, 19.331], [7.173, 5.257, 19.416], [7.123, 1.233, 23.085], [7.12, 10.476, 21.503], [5.406, 1.364, 19.782], [1.869, 10.437, 23.457], [5.416, 2.734, 18.261], [7.117, 7.95, 21.686], [3.413, 6.852, 17.756], [1.831, 9.318, 19.757], [8.804, 1.291, 19.556], [1.849, 8.138, 18.086], [3.656, 0.271, 19.431], [0.172, 5.41, 19.31], [1.972, 2.731, 18.05], [3.608, 5.227, 21.494], [0.812, 0.327, 16.152], [8.874, 3.815, 21.979], [8.867, 5.189, 23.446], [3.751, 1.625, 17.867], [5.308, 4.072, 19.878], [8.875, 10.437, 23.455], [5.37, 10.438, 23.459], [5.368, 9.068, 21.986], [3.557, 5.456, 19.333], [3.617, 10.475, 21.502], [6.874, 1.437, 17.73], [0.122, 2.7, 21.696], [3.614, 6.478, 23.079], [1.87, 3.817, 21.982], [10.493, 0.256, 19.42], [0.122, 10.477, 21.498], [0.116, 7.951, 21.689], [5.374, 2.38, 23.505], [1.862, 7.63, 23.509], [8.768, 6.546, 19.155], [5.56, 6.505, 19.103], [5.332, 9.321, 19.816], [3.621, 1.23, 23.085], [6.92, 4.127, 17.852], [9.588, 4.668, 15.427], [0.312, 6.854, 17.548], [1.873, 2.379, 23.512], [5.368, 7.627, 23.507], [3.592, 0.19, 14.536], [3.678, 9.451, 17.853], [7.115, 6.48, 23.075], [0.543, 4.229, 17.698], [7.113, 5.226, 21.49], [5.292, 8.152, 17.995], [8.868, 9.068, 21.982], [0.122, 1.228, 23.086], [8.954, 4.129, 19.82], [1.804, 6.606, 19.619], [8.938, 8.035, 17.86], [7.124, 2.701, 21.692], [8.864, 7.63, 23.506], [10.14, 0.737, 14.766], [1.926, 4.065, 19.815], [1.866, 9.068, 21.982], [3.616, 7.95, 21.695], [0.2, 1.506, 17.735], [1.87, 1.346, 19.575], [1.867, 5.188, 23.456], [8.871, 2.38, 23.512], [8.924, 9.249, 19.802], [0.116, 6.482, 23.079], [6.517, 2.9, 13.152], [10.396, 2.872, 14.069], [7.148, 9.039, 17.892], [5.063, 7.915, 16.041], [1.813, 9.002, 16.092], [3.274, 2.271, 14.612], [0.715, 5.439, 16.141], [8.801, 2.81, 17.814], [1.914, 2.051, 16.012], [8.358, 6.918, 16.251], [9.108, 5.304, 12.018], [4.191, 5.775, 15.816], [3.644, 4.174, 17.761], [3.726, 9.296, 15.849], [10.448, 7.445, 13.218], [4.674, 9.263, 12.538]]}, "structure_after_r2SCAN": {"cell_angstrom": [10.5, 10.5, 29.0], "elements": "O Si O O O Si Si Si Si O O Si O O O O Si O O O O O O Si O Si O O O O O Si O O O O Si O O Si O O Si O Si Si O O O Si Si Si Si O Si Si O Si O O O Si Si O O O O O O O O O O Hf O O O Hf Hf Hf O O O Hf O O O O Hf Hf Hf Hf O Hf Hf O O O O O Hf Hf O O O Hf Hf Hf O O O O O O O Hf O O O O O O O Hf O O Hf Hf Hf O O Hf O O O O Hf O O O O O O Hf O Ca O O O Mg Mg Ca O O Mg Ca O Mg Ca O", "tags": "1001110111111100000110001101011101111010101110000101000111010000011100012222111221212111111121221122212122212222111211122112121221112211221122121111111111111111", "positions_angstrom": [[3.378, 1.088, 12.45], [4.524, 10.298, 6.151], [1.972, 4.996, 6.697], [3.306, 0.137, 10.026], [0.571, 5.831, 13.143], [6.124, 3.845, 14.063], [3.104, 3.962, 7.267], [0.926, 9.658, 11.501], [5.769, 8.686, 11.46], [1.065, 8.681, 10.256], [8.484, 6.124, 13.582], [3.427, 10.056, 13.075], [2.877, 2.733, 10.428], [7.441, 2.652, 10.479], [4.598, 0.019, 7.789], [3.506, 0.895, 5.488], [0.924, 6.164, 7.162], [7.426, 4.479, 6.544], [9.435, 8.549, 8.861], [1.703, 3.214, 13.191], [7.279, 9.162, 11.815], [1.912, 10.171, 7.092], [0.801, 6.593, 8.731], [9.848, 1.529, 6.495], [2.072, 9.266, 12.595], [8.503, 5.359, 15.002], [3.828, 8.836, 5.927], [8.416, 1.011, 12.47], [4.62, 3.964, 6.6], [4.862, 3.185, 14.763], [4.79, 4.592, 10.86], [10.453, 7.578, 9.713], [3.237, 8.404, 8.445], [7.065, 4.551, 15.184], [5.602, 5.163, 13.227], [2.511, 5.143, 14.614], [2.659, 1.272, 10.968], [7.57, 10.186, 7.744], [9.315, 3.43, 12.231], [2.565, 8.672, 6.971], [9.916, 9.427, 12.125], [9.697, 3.078, 6.902], [8.028, 2.54, 12.0], [5.571, 7.109, 11.522], [5.79, 5.541, 11.681], [2.15, 1.126, 6.37], [9.974, 0.565, 7.808], [9.91, 5.659, 6.778], [6.497, 2.114, 7.131], [3.282, 4.311, 10.371], [7.138, 0.727, 6.56], [8.533, 10.152, 11.617], [8.919, 4.444, 7.25], [8.658, 4.427, 8.868], [4.135, 9.626, 9.074], [7.346, 4.106, 9.758], [5.392, 9.131, 9.951], [1.833, 4.845, 13.115], [6.092, 4.233, 8.746], [1.117, 0.754, 11.182], [2.488, 2.455, 7.266], [8.942, 10.105, 8.626], [6.124, 3.7, 7.203], [1.508, 7.546, 6.488], [8.492, 1.073, 5.716], [7.246, 5.17, 11.003], [8.699, 0.168, 10.109], [9.709, 6.836, 10.864], [3.309, 4.565, 8.732], [6.03, 0.002, 5.615], [0.724, 1.404, 5.638], [2.434, 5.088, 11.528], [3.953, 2.139, 21.526], [5.703, 3.256, 21.808], [0.456, 4.666, 21.326], [5.696, 4.627, 23.277], [10.839, 8.952, 17.583], [7.445, -0.36, 19.16], [7.493, 4.692, 19.253], [7.456, 0.673, 22.917], [7.454, 9.916, 21.335], [5.709, 0.836, 19.593], [2.202, 9.877, 23.289], [5.716, 2.194, 18.079], [7.45, 7.39, 21.518], [3.79, 6.376, 17.691], [2.174, 8.794, 19.612], [9.145, 0.732, 19.37], [2.171, 7.587, 17.963], [3.951, -0.243, 19.265], [0.472, 4.881, 19.159], [2.257, 2.251, 17.878], [3.941, 4.667, 21.326], [1.346, -0.203, 15.954], [9.207, 3.255, 21.81], [9.2, 4.63, 23.278], [4.006, 1.114, 17.663], [5.632, 3.525, 19.705], [9.208, 9.877, 23.287], [5.704, 9.878, 23.29], [5.701, 8.508, 21.818], [3.898, 4.923, 19.192], [3.95, 9.915, 21.334], [7.177, 0.884, 17.555], [0.456, 2.14, 21.528], [3.947, 5.918, 22.911], [2.204, 3.257, 21.814], [10.861, -0.271, 19.256], [0.455, 9.917, 21.33], [0.449, 7.391, 21.521], [5.707, 1.82, 23.337], [2.196, 7.07, 23.341], [9.063, 5.996, 18.978], [5.931, 5.969, 18.921], [5.648, 8.794, 19.648], [3.955, 0.67, 22.917], [7.253, 3.552, 17.692], [9.654, 4.202, 15.207], [0.614, 6.322, 17.455], [2.206, 1.82, 23.344], [5.701, 7.067, 23.339], [3.423, -0.227, 14.649], [3.979, 8.955, 17.679], [7.448, 5.92, 22.906], [0.762, 3.705, 17.529], [7.446, 4.666, 21.322], [5.621, 7.646, 17.861], [9.201, 8.508, 21.814], [0.455, 0.669, 22.918], [9.282, 3.576, 19.657], [2.129, 6.058, 19.475], [9.301, 7.571, 17.799], [7.457, 2.141, 21.524], [9.197, 7.07, 23.338], [10.516, -0.13, 14.649], [2.243, 3.527, 19.621], [2.199, 8.508, 21.814], [3.949, 7.391, 21.527], [0.59, 0.935, 17.539], [2.185, 0.846, 19.426], [2.2, 4.628, 23.288], [9.205, 1.82, 23.344], [9.282, 8.698, 19.64], [0.449, 5.922, 22.911], [6.833, 2.846, 13.043], [10.381, 2.225, 13.967], [7.49, 8.527, 17.749], [5.411, 7.434, 15.899], [2.122, 8.333, 15.935], [3.17, 2.349, 14.292], [0.846, 4.943, 15.952], [9.144, 2.256, 17.69], [2.012, 1.788, 15.735], [8.812, 6.608, 16.035], [9.427, 5.395, 12.054], [4.431, 5.336, 15.771], [3.971, 3.679, 17.597], [4.02, 8.726, 15.679], [10.096, 7.729, 13.9], [4.764, 9.327, 12.557]]}, "run_times": ["melt and quench of 2 cells with the learned potential PET-MAD, 64 runs (160 atoms): 2,110 to 10,808 s each on 4 vCPUs (AMD EPYC, Intel Xeon).", "r²SCAN relaxation, 128 runs (160 atoms): 82 to 822 s each on 16 vCPUs (AMD EPYC, Intel Xeon).", "HSE06 single point, 4 runs (160 atoms): 378 to 899 s each on 16 vCPUs (AMD EPYC, Intel Xeon)."]}